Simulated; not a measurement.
{"formula": "KPuO2", "space_group": "R-3m", "property": "band gap", "method": {"name": "HSE06, without phonons or spin–orbit coupling", "program": "dft", "known_error": "We have no test on such magnets, and in our tests on four magnetic dioxides of actinides HSE06 missed the measured gap by 0.3 eV on average."}, "notes": ["Spin–orbit coupling, which is left out, splits a partly filled f shell, and may change this gap markedly.", "The remaining notes are on the crystal's structure and ground state.", "A partly filled 5f shell has several states in r²SCAN, and a calculation can end in one that is up to 0.1 eV per atom above the lowest, with another gap and another ranking of the magnetic orders.", "r²SCAN puts the filled 5f levels of plutonium too high and the empty ones too low, so the real gap may be much wider than r²SCAN's, as it was by 1.5 to 2 eV in our tests of three dioxides.", "r²SCAN can choose the wrong magnetic order, or give one to a crystal that really has none."], "caution": "The crystal's structure or ground state is in some doubt; see the notes after the results.", "values": {"band_gap_eV": 1.67, "gap_type": "direct", "valence_top_at": "Γ", "conduction_bottom_at": "Γ", "least_direct_gap_eV": 1.67, "band_gap_with_spin_orbit_eV": null}, "structure": {"cell": {"a": 3.6, "c": 18.582}, "sites": [["K", "3a", 0, 0, 0], ["Pu", "3b", 0, 0, 0.5], ["O", "6c", 0, 0, 0.2302]], "relaxed_in": "r²SCAN", "starting_structure": "a calculated one from the Alexandria database"}, "ground_state": {"method": "r²SCAN", "program": "dft", "energy_above_hull_meV_per_atom": 0, "band_gap_eV": 0.37, "band_gap_with_spin_orbit_eV": 0.37, "magnetic_order": "ferromagnetic", "kind_of_order_is_decided_in_this_method": false}, "notes_on_the_results": {"notes": ["Both edges belong to the majority spin.", "HSE06 with spin–orbit coupling isn't set up here for magnets. The change that the coupling makes in r²SCAN would leave a gap of 1.67 eV, but what it does to this partly filled shell there needn't hold in HSE06.", "The remaining notes are on the crystal's structure and ground state.", "The ground state's moments on plutonium are the spins alone, without the orbital moments that spin–orbit coupling brings. The real moments on plutonium, and their order, may be quite different, or they may vanish.", "The magnetic order is undecided, since the lowest states are too close to rank with confidence.", "A distortion to a lower symmetry strains the crystal by up to 0.9%, which is averaged out in the structure that is given."]}, "run_times": {"this_property": ["HSE06 single point with band energies, 2 runs (4 atoms, 108 k-points, bands at 7 k-points, spin-polarised): 59 s to 2.3 min each on 16 vCPUs (Intel Xeon).", "PBEsol+U single point, 3 runs (4 atoms, 32 k-points, spin-polarised): 6 to 14 s each on 4 vCPUs (Intel Xeon), summing to 28 s.", "PBEsol+U search for the lowest filling of the orbitals (4 atoms, 32 k-points, spin-polarised, light settings): 23 s on 4 vCPUs (Intel Xeon).", "Together these used 56 vCPU-minutes."]}}